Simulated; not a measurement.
{"formula": "KGd2CuMo4O16", "space_group": "C2/c", "property": "altermagnetism and spin splitting", "method": {"name": "r²SCAN", "program": "dft", "known_error": "Its classing of a given order agreed with a second analysis for all 137 antiferromagnets in our tests, so it is as sure as the calculated order and structure."}, "notes": ["These values belong to the calculated collinear order, which may well not be the real one, and another order would have others.", "The remaining notes are on the crystal's structure and ground state.", "The gap in r²SCAN is typically 20 to 30% too narrow, by our tests.", "r²SCAN can choose the wrong magnetic order, or give one to a crystal that really has none."], "caution": "Some of these results are doubtful; see the notes after them.", "structure": {"cell": {"a": 5.269, "b": 12.674, "c": 19.434, "beta": 93.38}, "sites": [["K", "4e", 0, 0.0319, 0.25], ["Gd", "8f", 0.0006, 0.1467, 0.4674], ["Cu", "4e", 0, 0.3118, 0.25], ["Mo", "8f", 0.0105, 0.2558, 0.6484], ["Mo", "8f", 0.018, 0.4388, 0.0929], ["O", "8f", 0.1053, 0.41, 0.3277], ["O", "8f", 0.1261, 0.1372, 0.8283], ["O", "8f", 0.1584, 0.3327, 0.043], ["O", "8f", 0.1767, 0.2385, 0.5685], ["O", "8f", 0.2261, 0.4528, 0.6025], ["O", "8f", 0.2323, 0.2932, 0.715], ["O", "8f", 0.2432, 0.0197, 0.5385], ["O", "8f", 0.2441, 0.3473, 0.8671]], "relaxed_in": "r²SCAN", "starting_structure": "a measured one from the Crystallography Open Database"}, "values": {"is_altermagnet": false, "largest_spin_moment_within_a_sphere_μB": 6.87, "best_other_order_less_best_altermagnet_meV_per_magnetic_atom": -0.3}, "ground_state": {"method": "r²SCAN", "program": "dft", "energy_above_hull_meV_per_atom": 0, "magnetic_order": "antiferromagnetic", "kind_of_order_is_decided_in_this_method": false}, "notes_on_the_results": {"notes": ["In the calculated order, spins are opposed in all of the Gd–Gd pairs at 3.87 Å and in all at 3.93 Å. The real crystal's pattern can be another.", "It isn't an altermagnet, since an inversion takes one spin's atoms to the other's, which makes the two spins' bands the same at every k-point. Of the orders that were searched, the best altermagnet lies within 0.5 meV per Gd of it, which is too close to rank. That compares the best order of each sort on the structure and k-points of the search's rougher runs, and so leaves out what each gains by relaxing.", "The remaining notes are on the crystal's structure and ground state.", "The magnetic order is undecided, since the lowest states are too close to rank with confidence."]}}